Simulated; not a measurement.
{"formula": "Fe2Rh5Al", "space_group": "Pbam", "property": "magnetocrystalline anisotropy and orbital moments", "method": {"name": "r²SCAN with spin–orbit coupling, in the projected form, by second variation, summed by tetrahedra, without the spins' canting", "program": "dft", "known_error": "On 20 ferromagnetic metals in our tests, given their measured structures and orders, it had the measured easy direction for 16 and the anisotropy constant within a factor of two for 10, but another order can reverse its sign. r²SCAN has no unique form for spins that can tilt. On 60 random magnets with small cells, in the DFT code but with smearing, older PAW data and coarser k-meshes, the spin–orbit part in its multicollinear form, which we trust less, differed from the projected form's by a median of 21%, and had the other sign for 6."}, "notes": ["The anisotropy field is 2K/M, the magnetic hardness is √(K/μ₀M²), and the bound on the energy product is for a coercivity as large as that field.", "The anisotropy is for 0 K, and includes the dipolar energy. We haven't tested the orbital moments against measurements.", "An element's sites are numbered as they come in the structure.", "The remaining notes are on the crystal's structure and ground state.", "r²SCAN puts the magnetic metals Cr, Fe and Co too low in energy beside many of their compounds, so one that has been made can seem unstable, most of all where that element is among its competing phases.", "r²SCAN can give a metal moments that are too large, or that the real one lacks, and can choose the wrong order."], "caution": "The crystal's structure or ground state is in some doubt; see the notes after the results.", "structure": {"cell": {"a": 5.223, "b": 10.157, "c": 4.071}, "sites": [["Fe", "4g", 0.1673, 0.134, 0], ["Rh", "2b", 0, 0, 0.5], ["Rh", "4g", 0.1772, 0.3878, 0], ["Rh", "4h", 0.1151, 0.7372, 0.5], ["Al", "2d", 0, 0.5, 0.5]], "relaxed_in": "r²SCAN", "starting_structure": "a calculated one from the Alexandria database"}, "values": {"anisotropy_constant_MJ_per_m3": 0.83, "anisotropy_energy_meV_per_magnetic_atom": 0.28, "easy_axis": "a", "hard_axis": "c", "direction_is_clear_of_the_k_point_error": true, "anisotropy_field_T": 2.0, "magnetic_hardness_parameter": 0.98, "bound_on_the_energy_product_kJ_per_m3": 216, "spin_magnetisation_T": 1.04, "orbital_moments_μB": {"spins along a": {"Fe": 0.059, "Rh1": 0.036, "Rh2": 0.026, "Rh3": 0.05}, "spins along b": {"Fe": 0.06, "Rh1": 0.041, "Rh2": 0.029, "Rh3": 0.035}}}, "ground_state": {"method": "r²SCAN", "program": "dft", "energy_above_hull_meV_per_atom": 51, "magnetic_order": "ferromagnetic"}, "notes_on_the_results": {"notes": ["Spin–orbit coupling is added to the collinear state by second variation. In r²SCAN the spin moments within atomic spheres are Fe 3.41, Rh1 0.72, Rh2 0.60, Rh3 0.68, Al −0.06 μB. The magnetic atoms are taken to be those of Fe.", "The easiest direction is a. Spins along b cost 0.279 meV per magnetic atom more, and along c, the hardest, 0.313. The barrier between the first two is K = 0.83 MJ/m³, to within about 0.05 from the k-points and how they are summed.", "In meV per magnetic atom, the energy along b less that along a is made of +0.260 from spin–orbit coupling in second variation with smearing, +0.025 from removing the smearing and −0.006 from the dipolar fields between the atoms (without a sample's shape). Half the change in each element's spin–orbit energy is Fe +0.009, Rh +0.249, Al +0.001. That splits what two elements cause together equally between them, and would add up to the first part if second order were exact.", "Orbital moments are means over a site's atoms, projected on orthogonalised (Löwdin) atomic orbitals, in second variation, and positive where parallel to the atom's spin.", "The dipolar part is summed over the spin density of the run without spin–orbit coupling. It leaves out each atom's field on itself, taking an atom to be all the points that lie nearest to it.", "In its projected form, r²SCAN sees the spin density only along the direction that is being tested, so a tilt of the spins away from that direction has no exchange field. Symmetry lets the spins cant when they lie along some of these directions. The projected form leaves out the energy of that canting, which can exceed the whole anisotropy, and reverse its sign.", "The finest k-mesh has 1,728 points. The directions' energies are summed on it by tetrahedra, which have no smearing but converge more slowly with the k-mesh. The density, the spin and orbital moments and the elements' shares have a Gaussian smearing of 0.1 eV. The PAW data and the cutoff, of 561 eV, are the defaults of the DFT code.", "The remaining notes are on the crystal's structure and ground state.", "The ground state leaves out spin–orbit coupling, which is strong on Rh, and can change or remove the moments, and with them the order and any gap."]}, "run_times": {"this_property": ["r²SCAN single point (16 atoms, 216 k-points, spin-polarised): 27 s on 8 vCPUs (Intel Xeon).", "NumPy and SciPy, dipolar sum over the spin density: 5 s on 8 vCPUs (Intel Xeon).", "r²SCAN single point with force-theorem magnetic anisotropy, continued from the converged state (16 atoms, 216 k-points, 1,728-point k-mesh for the non-self-consistent bands, spin-polarised): 4.6 min on 8 vCPUs (Intel Xeon).", "Together these used 41 vCPU-minutes."]}}